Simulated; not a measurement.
{"formula": "Ba3In6Sn5", "space_group": "Pmmn", "property": "relaxed structure and formation energy", "method": {"name": "r²SCAN", "program": "dft", "known_error": "On alloys and other crystals with few anions or none in our tests, it missed measured formation enthalpies by 0.05 eV per atom and volumes by 1.5% on average. Its competing phases and elements may have used any of our builds. Put on one zero, their energies agreed within 0.13 meV per atom in nine of ten, but about one magnetic run in fifty ended in another state."}, "notes": ["The values with spin–orbit coupling rest on a further run, with no atom moved. All the others leave it out.", "The hull is built from a list of measured and predicted phases of these elements, in the same method. Most of those were relaxed by a learned potential and then loosely by DFT, which in a few left the potential's cell as it was.", "The states at the Fermi level are averaged over about 0.1 eV.", "A label such as Ba1 counts that element's sites, in the structure's order.", "The formation energy is relative to bcc Ba, tetragonal In and grey Sn.", "Our list of phases has no other structure of this formula, so none was compared.", "r²SCAN puts grey tin, the reference for Sn, about 0.1 eV per atom too far below white tin, the metal (against the real difference in Mehl et al., arXiv:2010.07168). So a metal's formation energy can be about 0.1 eV too high for each Sn atom, as our fit to measured intermetallics also finds, with a wide scatter. That changes its energy above the hull only where elemental Sn is a competing phase."], "caution": "Some of these results are doubtful; see the notes after them.", "values": {"formation_energy_eV_per_atom": -0.449, "energy_above_hull_meV_per_atom": 49, "cohesive_energy_eV_per_atom": 3.08, "band_gap_eV": 0.0, "states_at_fermi_level_per_eV_per_atom": 0.31, "unenhanced_sommerfeld_coefficient_mJ_per_K2_per_mol_of_atoms": 0.73, "density_g_per_cm3": 6.33, "volume_Å3_per_atom": 31.77, "magnetic_order": "none", "formation_energy_with_spin_orbit_eV_per_atom": -0.452, "band_gap_with_spin_orbit_eV": 0.0, "states_at_fermi_level_with_spin_orbit_per_eV_per_atom": 0.32, "dimensions_of_bonding": 3, "is_polar": false, "nearest_neighbours_Å": {"In–Sn": 2.92, "In–In": 3.15, "Ba–Sn": 3.65, "Ba–In": 3.68}, "neighbours": {"Ba1": "10 In at 3.80 to 4.01 Å and 6 Sn (2 at 3.83 and 4 at 3.84 Å)", "Ba2": "6 Sn (2 at 3.65, 2 at 3.73 and 2 at 3.79 Å) and 7 In at 3.68 to 4.07 Å [1 more Sn at 4.36 Å]", "In1": "2 In at 3.15 Å, 4 Sn at 3.27 Å and 4 Ba (2 at 3.68 and 2 at 4.01 Å)", "In2": "4 Sn (2 at 3.04 and 2 at 3.05 Å), 4 In at 3.49 Å and 4 Ba (2 at 3.80 and 2 at 3.95 Å)", "In3": "4 Sn (2 at 2.96, 1 at 3.01 and 1 at 3.03 Å), 4 In (2 at 3.49 and 2 at 3.69 Å) and 4 Ba (2 at 3.78, 1 at 3.93 and 1 at 4.07 Å)", "In4": "4 Sn (1 at 2.92, 2 at 2.96 and 1 at 3.10 Å), 1 In at 3.15 Å and 4 Ba (2 at 3.83 and 2 at 3.94 Å)", "Sn1": "4 In (2 at 3.01 and 2 at 3.04 Å) and 4 Ba at 3.73 Å", "Sn2": "5 In (2 at 2.96, 1 at 3.10 and 2 at 3.27 Å) and 3 Ba (2 at 3.65 and 1 at 3.83 Å) [1 more Ba at 4.36 Å]", "Sn3": "5 In at 2.92 to 3.05 Å and 4 Ba (2 at 3.79 and 2 at 3.84 Å) [1 more Ba at 4.56 Å]"}, "lowest_mixture_of_other_formulas": [{"formula": "BaIn4", "space_group": "I4/mmm", "share_of_atoms": 0.536, "formation_energy_eV_per_atom": -0.513, "structure_is_from": "the Materials Project"}, {"formula": "BaSn2", "space_group": "P-3m1", "share_of_atoms": 0.321, "formation_energy_eV_per_atom": -0.696, "structure_is_from": "the Materials Project"}, {"formula": "Sn", "share_of_atoms": 0.143}], "energy_above_that_mixture_meV_per_atom": 49}, "structure": {"origin_choice": 2, "cell": {"a": 4.877, "b": 15.492, "c": 11.776}, "sites": [["Ba", "2a", 0.25, 0.25, 0.2479], ["Ba", "4e", 0.25, 0.5853, 0.2481], ["In", "2b", 0.25, 0.75, 0.0229], ["In", "2b", 0.25, 0.75, 0.5042], ["In", "4e", 0.25, 0.0893, 0.5063], ["In", "4e", 0.25, 0.5769, 0.8834], ["Sn", "2a", 0.25, 0.25, 0.65], ["Sn", "4e", 0.25, 0.1093, 0.9809], ["Sn", "4e", 0.25, 0.5801, 0.6353]], "relaxed_in": "r²SCAN", "before_relaxation": {"source": "a calculated one from the Alexandria database", "space_group": "Pmmn", "origin_choice": 2, "cell": {"a": 5.317, "b": 14.684, "c": 11.313}, "sites": [["Ba", "2a", 0.25, 0.25, 0.2475], ["Ba", "4e", 0.25, 0.5617, 0.2511], ["In", "2b", 0.25, 0.75, 0.0575], ["In", "2b", 0.25, 0.75, 0.4527], ["In", "4e", 0.25, 0.1042, 0.5165], ["In", "4e", 0.25, 0.5869, 0.8884], ["Sn", "2a", 0.25, 0.25, 0.7259], ["Sn", "4e", 0.25, 0.1105, 0.9785], ["Sn", "4e", 0.25, 0.5888, 0.6221]]}}, "notes_on_the_results": {"notes": ["DFT reaches this structure both by itself and after a learned potential has taken the relaxation's first steps. No distortion of lower symmetry was looked for, except any that an order of spins or orbitals brings, so the crystal may be unstable against one.", "The crystal's relaxation moved far from the starting structure.", "No moments survive from a start with parallel spins."]}, "run_times": {"relaxation_and_ground_state": ["The learned potential PET-MAD, first guess at the structure, which DFT may not use (28 atoms): 16 s on 4 vCPUs (Intel Xeon).", "r²SCAN single point, 2 runs (28 atoms, 12 k-points, spin-polarised): 63 to 66 s each on 4 vCPUs (Intel Xeon).", "r²SCAN single point, 3 runs (28 atoms): from 18 s (63 k-points, light settings) to 32 s (63 k-points, spin-polarised, light settings) on 16 vCPUs (Intel Xeon), summing to 76 s.", "r²SCAN relaxation, 4 runs (28 atoms): from 31 s (20 k-points, 7 steps) to 73 s (120 k-points, 6 steps) on 16 vCPUs (Intel Xeon), summing to 3.5 min.", "r²SCAN single point with band energies (28 atoms, 60 k-points, bands at 74 k-points): 42 s on 16 vCPUs (Intel Xeon).", "r²SCAN single point with density of states (28 atoms, 24 k-points, 192-point k-mesh for the density of states): 38 s on 16 vCPUs (Intel Xeon).", "r²SCAN+SOC single point with density of states (28 atoms, 24 k-points, 192-point k-mesh for the density of states): 2.4 min on 16 vCPUs (Intel Xeon).", "Together these used 2.5 vCPU-hours."]}}